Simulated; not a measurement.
{"property": "how strain changes a point defect's energies", "host": "orthorhombic NiSi", "formula": "NiSi", "defect": "Pd on a site of Ni", "symbol": "Pd_Ni", "method": "Plane-wave PAW DFT, in a supercell of 96 sites with 4×4×4 k-points, Methfessel–Paxton smearing of 0.2 eV and the defect's own symmetry, at 0 K and without vibrations, dispersion or spin–orbit coupling. It started on that site and was rattled and relaxed, and no other site was searched. PBEsol relaxed the atoms to 0.005 eV/Å without strain, and to 0.01 at each strain of the series. r²SCAN and RPBE each moved the atoms again, without strain. Each method has its own lattice and elastic constants, and its cutoff's middle is 390 eV in PBEsol, 570 eV in r²SCAN and 390 eV in RPBE. Each relaxed cell was searched for lower electronic states of that symmetry. A strained one starts from the unstrained structure and magnetic order, so another form may come lower under strain. Dipoles come from the stress less the perfect supercell's, averaged over the defect's own symmetry.", "known_error": "On about 4×4×4 k-points the main method (PBEsol, or RPBE in Fe, Co and Ni) missed 63 measured volumes of solutes and vacancies in elemental metals by just over 25% of their mean size on average, with every clear sign right, which narrowly fails a mark that was set beforehand. It was worst in iron and for both vacancies that were checked, whose contractions came out about twice the measured ones. No compound was checked. The series' departures from straight lines depend on the k-mesh, and are unsure.", "definitions": "Strain and stress are positive in tension. The conventional cell's a lies along x and its b in the plane of x and y, and tensors are listed as xx, yy, zz, yz, xz and xy. The elastic dipole is minus the formation energy's slope in the strain, with the atoms' chemical potentials fixed. The relaxation volume is that energy's slope in the pressure, where 1 Å³ is 6.24 meV/GPa. It's the crystal's change of volume at a fixed number of sites. An atom's listed neighbours are only its nearest, and may leave out bonds that are over about a tenth longer. Under biaxial strain the crystal is a film on the named plane with a free face, and under uniaxial stress a bar along the named direction with free sides, both by linear elasticity.", "notes": ["In this host the slopes under biaxial strain or uniaxial stress depend on the k-mesh, and are rough. In four repeats on a finer k-mesh in this host, a slope under biaxial strain or uniaxial stress moved by 12 to 43% of its record's largest."], "host_crystal": {"space_group": "Pnma", "a_b_c_Å": {"PBEsol": [5.099, 3.359, 5.511], "r²SCAN": [5.111, 3.345, 5.568], "RPBE": [5.213, 3.378, 5.667]}, "volume_per_atom_Å3": {"PBEsol": 11.8, "r²SCAN": 11.9, "RPBE": 12.48}, "bulk_modulus_GPa": {"PBEsol": 182, "r²SCAN": 179, "RPBE": 156}, "elastic_constants_in_PBEsol_GPa": {"C11": 294, "C12": 178, "C13": 100, "C22": 244, "C23": 165, "C33": 246, "C44": 119, "C55": 142, "C66": 141}}, "structure_in_PBEsol": {"point_group_within_0.04_Å": "m", "in_words": "One Pd has 6 Si at 2.35 to 2.48 Å, and lies on a site of Ni, which in the perfect crystal has 6 neighbours at a mean 2.33 Å.", "nearest_atoms_Å": ["Pd 0.00 0.00 0.00", "Si -1.74 0.00 -1.58", "Si -0.98 -1.74 1.31", "Si -0.98 1.74 1.31", "Si 1.65 1.72 -0.58", "Si 1.65 -1.72 -0.58", "Si 0.92 0.00 2.30"]}, "Bader_charges_and_volumes_in_PBEsol": "Pd -0.96 e and 16.4 Å³; the perfect host's Ni -0.57 e and 12.2 Å³; the perfect host's Si +0.57 e and 11.4 Å³", "elastic_dipole_eV": {"PBEsol": [7.3, 6.5, 6.7, 0.0, -0.4, 0.0], "r²SCAN": [7.6, 6.6, 6.8, 0.0, -0.4, 0.0], "RPBE": [6.5, 5.7, 6.0, 0.0, -0.3, 0.0]}, "relaxation_volume_Å3": {"PBEsol": 6.1, "r²SCAN": 6.3, "RPBE": 6.3}, "slopes_of_the_formation_energy": {"meV_per_%_of_biaxial_strain": {"(0 0 1)": {"PBEsol": -66, "r²SCAN": -76, "RPBE": -62}}, "meV_per_%_of_strain_under_uniaxial_stress": {"[1 0 0]": {"PBEsol": -29, "r²SCAN": -31, "RPBE": -25}}}, "agreement_of_the_methods": "Each of the defect's volumes and slopes has 3 methods. Of the 3 that aren't close to zero, they agree on every sign, and their range is a median 18% of the largest size.", "series_in_PBEsol": {"hydrostatic_pressure": {"volume_change_%": [-1.5, 0.0, 1.5], "pressure_GPa": [2.82, 0.0, -2.63], "defect": {"change_in_formation_energy_meV": [106, 0, -101], "mean_distance_from_Pd_to_its_6_nearest_Si_Å": [2.411, 2.421, 2.431]}}, "biaxial_strain_on_(0 0 1)": {"strain_%": [-2.0, -1.0, 0.0, 1.0, 2.0], "stress_GPa": [-6.68, -3.2, 0.0, 2.91, 5.59], "volume_change_per_unit_strain": 0.92, "defect": {"change_in_formation_energy_meV": [140, 68, 0, -64, -124], "mean_distance_from_Pd_to_its_6_nearest_Si_Å": [2.406, 2.413, 2.421, 2.429, 2.437]}}, "uniaxial_stress_along_[1 0 0]": {"strain_%": [-1.0, 0.0, 1.0], "stress_GPa": [-1.74, 0.0, 1.46], "volume_change_per_unit_strain": 0.32, "defect": {"change_in_formation_energy_meV": [30, 0, -29], "mean_distance_from_Pd_to_its_6_nearest_Si_Å": [2.419, 2.421, 2.423]}}}, "run_times": ["PBEsol relaxation, in the DFT code (96 atoms): 18 s on 32 vCPUs (Intel Xeon).", "PBEsol relaxation and search for lower states of the perfect supercell, in the DFT code (96 atoms): 40 s on 32 vCPUs (AMD EPYC).", "PBEsol relaxation and search for lower states, in the DFT code (96 atoms): 154 s on 32 vCPUs (AMD EPYC).", "PBEsol relaxations and searches for lower states under strain of the perfect supercell, in the DFT code, 3 runs (96 atoms): 86 to 167 s each on 32 vCPUs (AMD EPYC).", "PBEsol relaxations and searches for lower states under strain, in the DFT code, 3 runs (96 atoms): 247 to 1,163 s each on 32 vCPUs (AMD EPYC, Intel Xeon).", "r²SCAN relaxation and search for lower states of the perfect supercell, in the DFT code (96 atoms): 93 s on 32 vCPUs (AMD EPYC).", "r²SCAN relaxation and search for lower states, in the DFT code (96 atoms): 458 s on 32 vCPUs (Intel Xeon).", "RPBE relaxation and search for lower states of the perfect supercell, in the DFT code (96 atoms): 44 s on 32 vCPUs (AMD EPYC).", "RPBE relaxation and search for lower states, in the DFT code (96 atoms): 166 s on 32 vCPUs (AMD EPYC)."]}